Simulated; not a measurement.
{"formula": "Tl2SrNpS4", "space_group": "P2/m", "property": "refractive index and optical absorption", "method": {"name": "r²SCAN+rVV10 by independent particles, moved to HSE06's gap, without excitons, local fields, phonons or spin–orbit coupling", "program": "dft", "known_error": "We have no test on magnets, and in our tests on 54 other crystals with direct gaps over 1.2 eV, it missed the refractive index measured below the gap by 3% on average."}, "notes": ["In a magnet one shift for all transitions is crude, and those within an ion's own shell, which colour many such crystals, are missing. With Tl and Np, spin–orbit coupling could lower the edge by anything from almost nothing to about 1.2 eV, and no value from this spectrum is corrected for that. If p, d or f levels of Tl and Np form a band edge, spin–orbit coupling mixes them, which can brighten a weak or forbidden transition, though not one that parity forbids, and can shrink the spread between polarisations. r²SCAN+rVV10 misplaces the f levels of Np, so the transitions from or to them are unreliable.", "Spin–orbit coupling, which is left out, splits a partly filled f shell, and may change the gap and this spectrum markedly.", "The onsets share the error of HSE06's gap. We have no test on such magnets, and in our tests on four magnetic dioxides of actinides HSE06 missed the measured gap by 0.3 eV on average.", "The remaining notes are on the crystal's structure and ground state.", "A partly filled 5f shell has several states in r²SCAN, and a calculation can end in one that is up to 0.1 eV per atom above the lowest, with another gap and another ranking of the magnetic orders.", "The ground state's moments on neptunium are the spins alone, without the orbital moments that spin–orbit coupling brings. The real moments on neptunium, and their order, may be quite different, or they may vanish.", "r²SCAN puts the filled 5f levels of neptunium too high and the empty ones too low, so the real gap may be much wider than r²SCAN's.", "r²SCAN+rVV10 can choose the wrong magnetic order, or give one to a crystal that really has none."], "caution": "Some of these results are doubtful; see the notes after them.", "structure": {"cell": {"a": 7.21, "b": 4.143, "c": 7.751, "beta": 107.84}, "sites": [["Tl", "1a", 0, 0, 0], ["Tl", "1e", 0.5, 0.5, 0], ["Sr", "1f", 0, 0.5, 0.5], ["Np", "1g", 0.5, 0, 0.5], ["S", "2m", 0.2654, 0, 0.7061], ["S", "2n", 0.2863, 0.5, 0.2972]], "relaxed_in": "r²SCAN+rVV10", "starting_structure": "a calculated one from the Alexandria database"}, "values": {"refractive_index_at_long_wavelengths": 2.53, "electronic_permittivity": 6.39, "refractive_index_at_589_nm": 2.8, "refractive_index_at_589_nm_by_polarisation": {"at 35° from a": 2.69, "along b": 2.83, "at 17° from c": 2.88}, "birefringence_at_long_wavelengths": 0.144, "birefringence_at_589_nm": 0.19, "abbe_number": null, "onset_of_direct_absorption_at_1_per_μm_eV": 2.1, "onset_above_band_gap_eV": 0.74, "onset_of_direct_absorption_at_10_per_μm_eV": 3.08, "direct_absorption_at_589_nm_per_μm": 1.0, "efficiency_of_an_ideal_solar_cell_0.5_μm_thick_by_direct_absorption_percent": 12.3}, "ground_state": {"method": "r²SCAN+rVV10", "program": "dft", "energy_above_hull_meV_per_atom": 34, "magnetic_order": "antiferromagnetic"}, "notes_on_the_results": {"notes": ["Every transition is moved up by 0.89 eV, which makes the least direct gap 1.93 eV, as in HSE06. The band gap in HSE06 is 1.36 eV, and without phonons nothing is absorbed between the two.", "The transition across r²SCAN+rVV10's least direct gap is forbidden or nearly so: its Kane energy 2|p|²/m is under 0.01 eV. The first transition at that point whose mean Kane energy is 1 eV or more lies 2.39 eV higher.", "Some polarisation reaches 1 per μm at 2.06 eV, and at 2.28 eV all of them do, a spread of 0.22 eV. The first polarisation lies along b and the last at 33° from c, 90° apart.", "Up to 9 eV, the mean ε₂, smoothed by 0.1 eV, has a peak of 11 at 5.7 eV.", "Light of 589 nm lies above the direct gap, so the index there is the real part of a complex one, which we haven't tested and which can change fast with the wavelength. The mean index rises by 0.1214 from 656 to 486 nm, for an Abbe number of 14.8, which doesn't count, since the crystal absorbs at or near those wavelengths.", "Sunlight (AM1.5G) offers 34.2 mA/cm² above the band gap of 1.36 eV, of which a film 500 nm thick on a mirror, with no reflection at its front, absorbs 12.9 by direct transitions. With only the radiative loss of a perfect absorber with that gap, a film's efficiency would be 12.3%. With so indirect a gap a real film also absorbs with a phonon's help, as silicon does, and could be far more efficient."]}, "run_times": {"this_property": ["HSE06 single point with band energies, 2 runs (16 atoms, 18 k-points, bands at 6 k-points, spin-polarised): 11 to 12 min each on 16 vCPUs (Intel Xeon).", "PBEsol+U single point, 2 runs (16 atoms, 6 k-points, spin-polarised): 13 to 24 s each on 4 vCPUs (Intel Xeon).", "PBEsol+U search for the lowest filling of the orbitals (16 atoms, 6 k-points, spin-polarised, light settings): 2.4 min on 4 vCPUs (Intel Xeon).", "r²SCAN+rVV10 single point with independent-particle optics, 2 runs (16 atoms, 100 k-points, spin-polarised): 2.6 min (1 k-point for the optics, 59 empty bands) and 20 min (113 empty bands, k·p interpolation between the k-points) on 16 vCPUs.", "Together these used 12 vCPU-hours."]}}